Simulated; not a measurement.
{"formula": "K4CaU3O12", "space_group": "Im-3m", "property": "Seebeck coefficient against doping and temperature", "of": {"carriers": "holes"}, "method": {"name": "Boltzmann equation at a constant relaxation time, on r²SCAN's bands with spin–orbit coupling", "program": "The DFT code and BoltzTraP2 26.3.1", "known_error": "In our only tests with gaps over 1 eV in r²SCAN, on three oxides and TiCoSb, whose gaps reach 2.2 eV, it fell short of all 14 measured coefficients, typically by a third."}, "notes": ["BoltzTraP2 interpolated the bands from 29 k-points that symmetry leaves distinct, and misses further points near the edges by about 2 meV.", "Each mass is that of one parabolic band with as many holes and the same conductivity or Seebeck coefficient.", "While one sign of carrier conducts, the coefficient depends on how the relaxation time changes with energy, and not on its length. The second set of values has scattering in proportion to the density of states, which in doped crystals missed measurements by more, nearly always falling short, and sometimes had the wrong sign.", "The highest power factor is sought among the dopings of 10¹⁷ to 10²¹ per cm³ that give the coefficient the carriers' own sign, and leave the Fermi level within 0.5 eV of the gap.", "Doping only moves the Fermi level in the static crystal's bands, which is crude at 10²¹ per cm³. Phonon drag and polarons are left out, and whether the crystal can be so doped or so heated isn't calculated.", "The remaining notes are on the crystal's structure and ground state.", "Where empty 5f levels set the gap, that in r²SCAN can be far narrower than a hybrid functional's, and we haven't tested it against measurement.", "With spin–orbit coupling a gap in r²SCAN is usually too narrow, so it needn't be nearer the real one than the gap without."], "caution": "Some of these results are doubtful; see the notes after them.", "values": {"net_doping_per_cm3": [1e+18, 1e+19, 1e+20, 1e+21], "seebeck_coefficient_microvolt_per_K": {"300 K": [622, 424, 232, 80], "600 K": [708, 510, 314, 129], "900 K": [749, 551, 353, 159]}, "seebeck_coefficient_with_scattering_by_density_of_states_microvolt_per_K": {"300 K": [566, 369, 182, 43], "600 K": [654, 456, 260, 83], "900 K": [701, 503, 305, 116]}, "conductivity_over_relaxation_time_1e18_per_ohm_m_s": {"300 K": [0.017, 0.17, 1.7, 15], "600 K": [0.015, 0.15, 1.5, 13], "900 K": [0.012, 0.12, 1.2, 11]}, "undoped_seebeck_coefficient_microvolt_per_K": {"900 K": 990}, "undoped_seebeck_coefficient_with_scattering_by_density_of_states_microvolt_per_K": {"900 K": 1013}, "undoped_conductivity_over_relaxation_time_1e18_per_ohm_m_s": {"900 K": 0.00024}, "undoped_carriers_of_each_sign_per_cm3": {"900 K": 1.8e+16}, "fermi_level_below_the_valence_band_top_eV": {"300 K": [-0.12, -0.06, 0.0, 0.12], "600 K": [-0.3, -0.18, -0.06, 0.1], "900 K": [-0.51, -0.33, -0.15, 0.06]}, "conductivity_mass_in_electron_masses": {"300 K": [1.6, 1.6, 1.6, 1.8], "600 K": [1.8, 1.8, 1.9, 2.1], "900 K": [2.3, 2.3, 2.3, 2.6]}, "seebeck_mass_in_electron_masses": {"300 K": [2.7, 2.7, 2.7, 2.8], "600 K": [2.6, 2.6, 2.6, 2.5], "900 K": [2.4, 2.4, 2.4, 2.2]}, "highest_power_factor_over_relaxation_time_1e10_W_per_m_K2_s": {"300 K": 11, "600 K": 24, "900 K": 28}, "doping_at_that_power_factor_per_cm3": {"300 K": 4e+20, "600 K": 6e+20, "900 K": 7e+20}, "seebeck_coefficient_at_that_power_factor_microvolt_per_K": {"300 K": 137, "600 K": 167, "900 K": 187}, "gap_of_these_bands_eV": 1.8}, "structure": {"cell": {"a": 8.602}, "sites": [["K", "8c", 0.25, 0.25, 0.25], ["Ca", "2a", 0, 0, 0], ["U", "6b", 0, 0.5, 0.5], ["O", "12d", 0.25, 0, 0.5], ["O", "12e", 0.2734, 0, 0]], "relaxed_in": "r²SCAN", "starting_structure": "a measured one from the Crystallography Open Database"}, "ground_state": {"method": "r²SCAN", "program": "dft", "energy_above_hull_meV_per_atom": 0, "magnetic_order": "none"}, "notes_on_the_results": {"notes": ["The bands have a gap of 1.80 eV, against a gap of 2.40 eV without spin–orbit coupling. r²SCAN puts empty f bands too low and filled ones too high, so these results would be unreliable if the narrow f bands of U lay near a band edge, which this calculation doesn't tell.", "Within 0.3 eV of their top, the valence bands have maxima at Γ (one valley, shared by 2 bands).", "The undoped values hang on the gap, and the coefficient above all on the assumption that electrons and holes have the same relaxation time. At 900 K they hold only for a perfect crystal, since a real one's defects can outnumber so few carriers. At 900 K the coefficient can be tens of μV/K off, since the sums count no state over 18 kT from the Fermi level. At 300 and 600 K the gap is too wide for the sums to give them."]}, "run_times": {"this_property": ["r²SCAN+SOC single point with band energies, 3 runs (20 atoms, 3×3×3 k-mesh): from 10 s (bands at 8 k-points) to 26 s (bands at 43 k-points) on 16 vCPUs (AMD EPYC), summing to 49 s.", "BoltzTraP2, band interpolation and Boltzmann transport (20 atoms, 17 bands, 29 irreducible k-points): 4 s on 4 vCPUs (AMD EPYC).", "BoltzTraP2, band interpolation and search for valleys (20 atoms, 17 bands, 29 irreducible k-points): 2 s on 4 vCPUs (AMD EPYC).", "Together these used 13 vCPU-minutes."]}}